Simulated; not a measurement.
{"formula": "MgO", "space_group": "Fm-3m", "property": "relaxed structure and ground state", "method": {"name": "r²SCAN+D4", "program": "dft", "in_general": "The crystal is relaxed with density functional theory in a plane-wave PAW code, using r²SCAN+D4, with spin. That is r²SCAN, a meta-GGA functional, with the D4 correction for dispersion forces. DFT starts from a learned potential's guess (PET-MAD or PET-OMat) where that lies near the starting structure, and from the starting structure too where the guess goes far. A few collinear magnetic orders are tried wherever a moment survives, and the relaxation keeps the starting symmetry unless such an order lowers it. All this is at 0 K, for perfectly ordered crystals, without zero-point energy, spin–orbit coupling or a Hubbard U. D4 adds an attraction between pairs of atoms, whose strength goes by their elements, their numbers of neighbours and their estimated charges, and a term for triples. For many elements the pairs' strength can change abruptly with the number of neighbours, which put steps of up to 40 meV per atom in the energies of their measured crystals as we scaled the cells. Such steps turned up with Be, Na, Mg, K, Ca, Cr, Mn, Fe, Co, Ni, Rb, Sr, Tc, Ru, Pd, In, Sn, Cs, Ba, Eu, Re, Os, Tl and Pb, though seldom with some of them. Smaller ones, of up to about 7 meV per atom, also turned up with some of the other elements, most often Mo and W."}, "notes": ["The dispersion term of r²SCAN+D4 can change abruptly with an atom's number of neighbours. As we scaled measured crystals' cells, this put steps of up to 29 meV per atom in the energies of some with Mg. We didn't check this crystal or its elements' references for such a step. One could make its cell and energy wrong."], "values": {"volume_Å3_per_atom": 9.22, "density_g_per_cm3": 3.63, "formation_energy_eV_per_atom": -3.025, "band_gap_eV": 5.76, "least_direct_gap_eV": 5.76, "magnetic_order": "none"}, "structure": {"cell": {"a": 4.194}, "sites": [["Mg", "4a", 0, 0, 0], ["O", "4b", 0.5, 0.5, 0.5]], "relaxed_in": "r²SCAN+D4", "starting_structure": "a measured one from the Crystallography Open Database", "before_relaxation": {"space_group": "Fm-3m", "cell": {"a": 4.212}, "sites": [["Mg", "4a", 0, 0, 0], ["O", "4b", 0.5, 0.5, 0.5]]}}, "measured": ["Measured at 298 K: a = 4.212 Å (Fiquet et al., Physics and Chemistry of Minerals, 1999; COD 9006768). The relaxed volume is 1.3% smaller."], "notes_on_the_results": {"notes": ["Relaxed MgO: space group Fm-3m, 2 atoms in the primitive cell, 9.22 Å³ per atom, 3.63 g/cm³", "Neighbours: Mg has 6 O at 2.10 Å [MgO₆ octahedron]. O has 6 Mg at 2.10 Å. The shortest Mg–Mg distance is 2.97 Å.", "Formation energy: −3.025 eV per atom, from hcp Mg (space group P6_3/mmc) and O₂ molecules.", "Magnetism: no moments survive from a start with parallel spins.", "Band gap (r²SCAN+D4): 5.76 eV, direct, at Γ."]}, "run_times": {"this_calculation": ["r²SCAN+D4 single point, 2 runs (2 atoms): 1 s (2,000 k-points) and 5 s (8×8×8 k-mesh, spin-polarised) on 4 vCPUs (Intel Xeon).", "r²SCAN+D4 relaxation (2 atoms, 8×8×8 k-mesh, 4 steps): 7 s on 4 vCPUs (Intel Xeon).", "r²SCAN+D4 single point with band energies, 2 runs (2 atoms, 8×8×8 k-mesh): 1 s (bands at 108 k-points) and 4 s (bands at 2 k-points) on 4 vCPUs (Intel Xeon).", "Together these used 72 vCPU-seconds."]}}